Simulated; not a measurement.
{"title": "First ligand exchange, on hydroxylated α-Al₂O₃(0001), with 15.3 bridging OH per nm²: SiMe(OMe)₃ binds at O–H and loses OMe as MeOH", "sort": "first ligand exchange", "process": "Steps of this sort occur in a precursor's half-cycle of atomic layer deposition. These molecules and this surface are one of many combinations that were calculated for comparison, and need not be a working process.", "equation": "O–H* + SiMe(OMe)₃ → O–SiMe(OMe)₂* + MeOH", "notation": "A star marks what is bound to the surface. Me is methyl and OMe is methoxo.", "surface": "hydroxylated α-Al₂O₃(0001), with 15.3 bridging OH per nm²", "molecules": ["SiMe(OMe)₃, trimethoxy(methyl)silane", "MeOH, methanol"], "series": [{"series": "on several surfaces: SiMe(OMe)₃ binds at X–H and loses OMe as MeOH", "what_changes": "the surface", "here": "hydroxylated α-Al₂O₃(0001), with 15.3 bridging OH per nm²"}, {"series": "on hydroxylated α-Al₂O₃(0001), with 15.3 bridging OH per nm²: SiMeL₃ binds at O–H and loses L as HL", "what_changes": "the ligand L", "here": "OMe"}, {"series": "on hydroxylated α-Al₂O₃(0001), with 15.3 bridging OH per nm²: a precursor of Si binds at O–H and loses OMe as MeOH", "what_changes": "the rest of the precursor", "here": "SiMe(OMe)₃"}], "method": {"slab": "The slab was cut from the bulk crystal, with 4 Al–O₃–Al layers, of which the lowest is held. Each outer Al was replaced by three H. Its back is bare and relaxed. The cell has r²SCAN+rVV10's own lattice constants. For this record DFT relaxed all but the 35 held atoms of the slab's 154 (Al₄₉H₂₁O₈₄), in a periodic cell of 12.58 by 12.58 Å at 120° (1.37 nm²) that is 27.5 Å high. Any DFT that went into making the slab beforehand, as for its lattice constants, was done in our DFT code, another plane-wave PAW code.", "dft": "Plane-wave PAW DFT in VASP 6.6.1, with a cutoff of 500 eV, the Γ point alone, Gaussian smearing of 0.01 eV and a dipole correction. Each gas is one molecule in a box, at the same cutoff. The PAW datasets are VASP's Al, C_GW_new, H_GW, O_GW_new and Si, whose projectors are applied in real space on slabs. Structures were converged on r²SCAN+rVV10's own forces, to 0.03 eV/Å unless a doubt says otherwise, by our optimiser, in which a learned potential only chooses the next point. Each energy is then a single point from a fresh start, with its total moment held at a whole number. Where a closed shell on a slab had orbitals that polarise easily, or a narrow gap, a start with opposed moments was tried too, and a triplet if that won, if the gap was narrow or, in r²SCAN+rVV10, if one atom had filled and empty levels close together. A molecule with a small gap was tried at other total moments. Other methods began from r²SCAN+rVV10's moments, and on a slab kept an open shell's total. The lowest state is given, and that search can miss a lower one. The values in HSE06-D3(BJ), rev-vdW-DF2 and RPBE are such single points on r²SCAN+rVV10's structures, and not those methods' own minima or saddles. RPBE has no dispersion term, so can put a state that dispersion binds, as it does a large adsorbed molecule, far too high. Short launches in RPBE start each run, seed its spins, and print the charges of r²SCAN+rVV10's orbitals, which they then hold still. Their energies and forces, of which VASP can warn, aren't used.", "search": "Paths were searched with the potential PET-MAD (PET-MAD-S 1.6, learned from r²SCAN without spin), with D3(BJ) added. From 18 choices of reacting atoms it relaxed 222 poses with the bonds half made, tried to climb from 36 of them to saddles, and drove the bonds from 20 other starts, and found 32 paths, repeats included. The choices were of these sorts: at an OH bonded to two Al, with that group's own hydrogen; at an OH bonded to two Al, with the proton of a neighbour, an OH bonded to two Al. A second learned potential made 192 further searches for saddles and relaxed 200 poses of the adsorbed gas. 5 of the lowest paths were then tried in DFT. The record gives one that runs downhill from the gas if there is one, and otherwise the lowest, preferring those without side reactions. Each saddle has a negative curvature in DFT, and was followed down on both sides. A lower path, or another reaction altogether, may exist. Any barrier between the gas and the path's start wasn't searched for in DFT.", "zero_point_terms": "They are harmonic, from the vibrations of 20 atoms at and around the reacting bonds, with all the others held. Each is for r²SCAN+rVV10's own states, and needn't suit a method whose value is between others. None is given for a value whose free molecule isn't wholly among those atoms. DFT's are from central differences of 0.03 Å, which soften the turning of an X–H, so that a free H₂'s or HF's reads up to about 200i cm⁻¹. "}, "known_errors": ["This sort of step missed our check against measurements. Against 4 measured apparent activation energies, of silanes with silica's OH and of water with Al–CH₃, with zero-point terms added, r²SCAN+rVV10 was off by 0.27 eV on average (31% of their mean size), and too low in 2. On the same structures the error was 0.26 eV (30%) in HSE06-D3(BJ), 0.28 eV (33%) in rev-vdW-DF2, 0.48 eV (56%) in RPBE. Of 5 differences over 0.3 eV between those cases, r²SCAN+rVV10 had the right sign in 3, and was off by 0.45 eV (55%) on average. One reference was measured in supercritical CO₂, and one is our slope through two measured rates. No barrier of a metal precursor, or on a nitride, was checked. As a rough test of energies, one molecule's ligand exchanges in r²SCAN+rVV10 released this share of a whole cycle's measured heat, which includes the film's condensation: 72% for Al₂O₃. These checks, and any counts of repeated searches, are from calculations in our DFT code, another code. On our DFT code's structures for 81 cases, VASP's barriers and energies differed from that code's by a mean 0.016 eV in r²SCAN+rVV10 (1.4% of their mean size), by 0.009 eV or less in HSE06-D3(BJ) and RPBE (under 1%), and by 0.031 eV in rev-vdW-DF2 (3%). In the 38 quickest of 64 cases that were repeated whole, r²SCAN+rVV10's values differed by a median 0.013 eV (1%). But three of those searches ended with another path or site, and had values up to fourfold, or 1.5 eV, apart.", "In 97 random steps of this kind, searched with one potential, a second search with twice the tries found a path more than 0.1 eV lower, or one with no barrier, in 16, where barriers averaged 0.9 eV. Three slower ones hadn't ended, and neither search can find a mechanism that wasn't among its routes.", "In our DFT code, a finer k-mesh moved barriers and reaction energies by under 0.01 eV on average (under 1%), and by 0.17 eV at most.", "Energies are electronic ones, extrapolated to no smearing, with no zero-point, thermal or entropy terms and no spin–orbit coupling. They hold for this slab and coverage, and the slab's size wasn't varied for this case."], "doubts": ["Some of these results are doubtful; see the notes after them."], "reacting_bonds": {"site_and_mechanism": "at an OH bonded to two Al, with the proton of a neighbour, an OH bonded to two Al", "bonds_to_form": ["H144–O161", "Si155–O128"], "bonds_to_break": ["O124–H144", "Si155–O161"], "pairs_that_the_search_drew_together": ["H151–O124"], "bonds_free_to_break_or_stay": ["O128–H151"]}, "outcome": "Two saddles were found on the path.", "values": [{"quantity": "barrier", "definition": "The energy of saddle 1 less that of the adsorbed complex. It's the path's largest rise from a minimum to a later saddle. The path itself starts 0.04 eV above the latter, and no barrier between those two was calculated. In RPBE, another of the path's saddles or minima gives a larger value, which is the one given.", "eV": {"r²SCAN+rVV10": 0.9, "HSE06-D3(BJ)": 0.94, "rev-vdW-DF2": 0.86, "RPBE": 1.59}}, {"quantity": "saddle's energy from the gas"}, {"quantity": "reverse barrier", "definition": "The energy of saddle 1 less that of the path's end. It's the largest such rise on the way back from the path's end. In RPBE, another of the path's saddles or minima gives a larger value, which is the one given.", "eV": {"r²SCAN+rVV10": 1.08, "HSE06-D3(BJ)": 1.15, "rev-vdW-DF2": 1.02, "RPBE": 1.27}}, {"quantity": "largest rise", "definition": "Each method's own largest rise from one state to a later one, between the reactants and the products, among the states that it calculated. In r²SCAN+rVV10 it's from the adsorbed complex to saddle 1.", "eV": {"r²SCAN+rVV10": 0.9, "HSE06-D3(BJ)": 0.94, "rev-vdW-DF2": 0.86, "RPBE": 1.74}}, {"quantity": "adsorption energy", "definition": "The energy of the adsorbed complex less that of the reactants apart. It's negative where the gas binds, before it reacts. Only places near the reacting sites were searched.", "eV": {"r²SCAN+rVV10": -0.87, "HSE06-D3(BJ)": -0.94, "rev-vdW-DF2": -0.82, "RPBE": 0.15}, "agreement": "The slab's 3 methods with dispersion agree on the sign, and span 0.12 eV, or 14% of r²SCAN+rVV10's value. RPBE, without dispersion, has the opposite sign to r²SCAN+rVV10."}, {"quantity": "reaction energy", "definition": "The energy of the products apart less that of the reactants apart. It's negative where the step releases energy. The surface after was relaxed from this path's end, and may not be in its lowest form.", "eV": {"r²SCAN+rVV10": -0.37, "HSE06-D3(BJ)": -0.49, "rev-vdW-DF2": -0.32, "RPBE": 0.62}, "agreement": "The slab's 3 methods with dispersion agree on the sign, and span 0.17 eV, or 46% of r²SCAN+rVV10's value. RPBE, without dispersion, has the opposite sign to r²SCAN+rVV10."}, {"quantity": "reaction energy to the lowest product found", "definition": "The same equation's energy, to the lowest product of a separate search over sites and conformers, which a learned potential proposed and DFT relaxed. No path to that product was calculated. This case's series take this value. Its route or site, before it relaxed: at an OH bonded to two Al, with that group's own hydrogen. In it O114 is bonded to Si155, Al110 and Al100; Si155 is bonded to O114, O161, O171 and C156.", "eV": {"r²SCAN+rVV10": -0.54, "HSE06-D3(BJ)": -0.67, "rev-vdW-DF2": -0.5, "RPBE": 0.48}, "agreement": "The slab's 3 methods with dispersion agree on the sign, and span 0.17 eV, or 31% of r²SCAN+rVV10's value. RPBE, without dispersion, has the opposite sign to r²SCAN+rVV10."}, {"quantity": "reaction energy before anything leaves", "definition": "The energy of the path's end less that of the reactants apart.", "eV": {"r²SCAN+rVV10": -1.05, "HSE06-D3(BJ)": -1.15, "rev-vdW-DF2": -0.97, "RPBE": 0.47}, "agreement": "The slab's 3 methods with dispersion agree on the sign, and span 0.18 eV, or 17% of r²SCAN+rVV10's value. RPBE, without dispersion, has the opposite sign to r²SCAN+rVV10."}, {"quantity": "desorption energy of what leaves", "definition": "The energy of the products apart less that of the path's end. It includes the surface's relaxation afterwards, and no barrier to it was searched for.", "eV": {"r²SCAN+rVV10": 0.68, "HSE06-D3(BJ)": 0.65, "rev-vdW-DF2": 0.65, "RPBE": 0.15}}], "notes": ["Where two minima follow each other on the path, the saddle between them wasn't located. They can differ in conformation or in bonding.", "The first search's path had its top at +0.04 eV from the reactants apart in r²SCAN+rVV10, and a saddle at which none of the step's bonds was clearly changing. So the search was repeated from another seed. That gave a path whose saddles and end reach +0.11 eV, and whose last energy, with any further reactions, is -0.37 eV. It was less sound or not clearly better, so this record gives the first. The first's last energy is -0.37 eV.", "No rate is given, since the barrier or the vibrations that were calculated don't support one.", "HSE06-D3(BJ)'s exact exchange is on VASP's coarser grid (PRECFOCK = Fast). "], "states": {"about": "All of these are r²SCAN+rVV10's, unless a key names another method. An atom's number is its place in the cell, and a bonded neighbour is any atom within about 1.3 times the sum of the covalent radii, which at a saddle can be a mere contact. Energies count from the surface before the step, with any arriving gas far away. An imaginary wavenumber is from DFT's curvature along a direction that the optimiser's model gave, so its size is roughly a lower limit. Stiff vibrations are the harmonic ones above 1300 cm⁻¹, of the atoms around the reacting bonds alone. A slab's gap and edges are those of the whole thin slab at its k-points, surface states and underside included, so they aren't the material's own. Where a molecule has no bound empty level, its LUMO is a state of its box. The dipole is the whole cell's, and is positive where its positive end is on top. Bader's charges are from VASP's smooth valence density, in basins that critic2 found, and in tests lay up to 0.23 e from those of our DFT code (about 6% of Si's, and 10% of H's). ", "in_order": [{"state": "the surface before the step", "is": "a minimum", "lengths_Å": {"O124–H144": 0.96, "H151–O124": 2.08, "O128–H151": 0.97}, "stiff_vibrations_per_cm": [3584, 3868], "bonded_neighbours_Å": {"O124": "H144 0.96, Al110 1.82, Al103 1.93", "O128": "H151 0.97, Al109 1.82, Al100 1.92", "H144": "O124 0.96", "H151": "O128 0.97"}, "bader_charges_e": {"O124": -1.47, "O128": -1.52, "H144": 0.64, "H151": 0.68}, "gap_eV": {"r²SCAN+rVV10": 4.96, "HSE06-D3(BJ)": 5.6}, "band_edges_from_the_vacuum_eV": {"r²SCAN+rVV10": {"highest_filled": -5.57, "lowest_empty": -0.6}, "HSE06-D3(BJ)": {"highest_filled": -6.36, "lowest_empty": -0.76}}, "dipole_e_Å": 0.85}, {"state": "the arriving gas", "is": "a molecule of SiC₄H₁₂O₃", "lengths_Å": {"Si155–O161": 1.63}, "bonded_neighbours_Å": {"Si155": "O166 1.63, O161 1.63, O171 1.64, C156 1.85", "O161": "C160 1.42, Si155 1.63"}, "bader_charges_e": {"Si155": 3.12, "O161": -1.38}, "homo_lumo_gap_eV": {"r²SCAN+rVV10": 6.63, "HSE06-D3(BJ)": 7.18}}, {"state": "the adsorbed complex", "is": "a minimum off the path, the lowest that was found with the gas whole, which may lie at another site", "energy_eV": -0.87, "lengths_Å": {"Si155–O161": 1.64, "O161–H144": 1.91, "O166–H135": 1.95}, "bonded_neighbours_Å": {"H135": "O114 0.97", "H144": "O124 0.97", "Si155": "O161 1.64, O166 1.64, O171 1.64, C156 1.84", "O161": "C160 1.43, Si155 1.64", "O166": "C165 1.44, Si155 1.64"}, "bader_charges_e": {"H135": 0.66, "H144": 0.68, "Si155": 3.11, "O161": -1.38, "O166": -1.38, "sum over the atoms from the gas": 0.0}, "gap_eV": {"r²SCAN+rVV10": 4.75, "HSE06-D3(BJ)": 5.37}, "dipole_e_Å": 1.12}, {"state": "the path's start", "is": "a minimum", "energy_eV": -0.83, "lengths_Å": {"H144–O161": 2.04, "Si155–O128": 3.27, "O124–H144": 0.96, "Si155–O161": 1.63, "H151–O124": 2.07, "O128–H151": 0.97}}, {"state": "saddle 1", "is": "a saddle", "energy_eV": 0.03, "lengths_Å": {"H144–O161": 1.84, "Si155–O128": 1.89, "O124–H144": 0.97, "Si155–O161": 1.68, "H151–O124": 2.33, "O128–H151": 1.0}, "angles_deg": {"O124–H144–O161": 160, "Si155–O161–H144": 117, "O161–Si155–O128": 97, "H151–O128–Si155": 102}, "bonded_neighbours_Å": {"O124": "H144 0.97, Al110 1.78, Al103 1.86", "O128": "H151 1.00, Si155 1.89, Al109 1.97", "H144": "O124 0.97", "H151": "O128 1.00", "Si155": "O161 1.68, O166 1.74, O171 1.74, O128 1.89, C156 1.91", "O161": "C160 1.42, Si155 1.68"}, "bader_charges_e": {"O124": -1.53, "O128": -1.51, "H144": 0.69, "H151": 0.68, "Si155": 3.13, "O161": -1.38}, "gap_eV": {"r²SCAN+rVV10": 4.99, "HSE06-D3(BJ)": 5.61}, "dipole_e_Å": 0.78, "other_bonds_since_the_reactants": "Al100–O128 parted"}, {"state": "intermediate 1", "is": "a minimum", "energy_eV": -0.28, "lengths_Å": {"H144–O161": 2.51, "Si155–O128": 1.77, "O124–H144": 0.96, "Si155–O161": 1.68, "H151–O124": 2.21, "O128–H151": 1.0}, "other_bonds_since_the_reactants": "Al100–O128 parted"}, {"state": "intermediate 2", "is": "a minimum", "energy_eV": -0.17, "lengths_Å": {"H144–O161": 1.61, "Si155–O128": 1.66, "O124–H144": 1.02, "Si155–O161": 1.75, "H151–O124": 1.01, "O128–H151": 2.29}}, {"state": "saddle 2", "is": "a saddle", "energy_eV": -0.1, "lengths_Å": {"H144–O161": 1.17, "Si155–O128": 1.64, "O124–H144": 1.25, "Si155–O161": 1.88, "H151–O124": 0.99, "O128–H151": 2.28}, "angles_deg": {"O124–H144–O161": 167, "Si155–O161–H144": 108, "O161–Si155–O128": 104, "H151–O128–Si155": 98}, "imaginary_wavenumber_per_cm": 221, "bonded_neighbours_Å": {"O124": "H151 0.99, H144 1.25, Al110 1.88, Al103 2.04", "O128": "Si155 1.64, Al109 1.85, Al100 2.15", "H144": "O161 1.17, O124 1.25", "H151": "O124 0.99", "Si155": "O128 1.64, O171 1.77, O166 1.78, O161 1.88, C156 1.91", "O161": "H144 1.17, C160 1.43, Si155 1.88"}, "bader_charges_e": {"O124": -1.46, "O128": -1.63, "H144": 0.66, "H151": 0.68, "Si155": 3.11, "O161": -1.31}, "gap_eV": {"r²SCAN+rVV10": 4.88, "HSE06-D3(BJ)": 5.53}, "dipole_e_Å": 0.95}, {"state": "the path's end", "is": "a minimum", "energy_eV": -1.05, "lengths_Å": {"H144–O161": 0.99, "Si155–O128": 1.61, "O124–H144": 1.73, "Si155–O161": 4.31, "H151–O124": 0.97, "O128–H151": 2.29}, "bonded_neighbours_Å": {"O124": "H151 0.97, Al110 1.83, Al103 1.94", "O128": "Si155 1.61, Al109 1.85, Al100 2.11", "H144": "O161 0.99", "H151": "O124 0.97", "Si155": "O128 1.61, O166 1.65, O171 1.66, C156 1.86", "O161": "H144 0.99, C160 1.42"}, "bader_charges_e": {"O124": -1.5, "O128": -1.63, "H144": 0.67, "H151": 0.67, "Si155": 3.11, "O161": -1.23}, "gap_eV": {"r²SCAN+rVV10": 4.86, "HSE06-D3(BJ)": 5.48}, "dipole_e_Å": 1.01}, {"state": "the surface after the step", "is": "a minimum", "lengths_Å": {"Si155–O128": 1.61, "H151–O124": 0.97, "O128–H151": 2.3}, "stiff_vibrations_per_cm": [1444, 1458, 3016, 3087, 3123, 3610], "bonded_neighbours_Å": {"O124": "H151 0.97, Al110 1.81, Al103 1.90", "O128": "Si155 1.61, Al109 1.85, Al100 2.10", "H151": "O124 0.97", "Si155": "O128 1.61, O166 1.65, O171 1.66, C156 1.86"}, "bader_charges_e": {"O124": -1.51, "O128": -1.64, "H151": 0.67, "Si155": 3.11}, "gap_eV": {"r²SCAN+rVV10": 4.92, "HSE06-D3(BJ)": 5.51}, "band_edges_from_the_vacuum_eV": {"r²SCAN+rVV10": {"highest_filled": -5.39, "lowest_empty": -0.47}, "HSE06-D3(BJ)": {"highest_filled": -6.17, "lowest_empty": -0.65}}, "dipole_e_Å": 0.98}, {"state": "the leaving gas", "is": "a molecule of CH₄O", "lengths_Å": {"H144–O161": 0.96}, "stiff_vibrations_per_cm": [1368, 1466, 1488, 1501, 2982, 3037, 3104, 3794], "bonded_neighbours_Å": {"H144": "O161 0.96", "O161": "H144 0.96, C160 1.42"}, "bader_charges_e": {"H144": 0.61, "O161": -1.17}, "homo_lumo_gap_eV": {"r²SCAN+rVV10": 6.38, "HSE06-D3(BJ)": 7.04}}]}, "structures": {"about": "Positions in Å of the reacting groups and the atoms that hold them, with the vacuum along +z. The slab is periodic in its plane, so two bonded atoms may be printed a cell apart. The minima and saddles are r²SCAN+rVV10's.", "the path's start": "Al100 1.80 5.19 11.37; Al103 5.38 8.30 11.40; Al109 3.57 3.13 11.70; Al110 2.67 7.79 11.72; O124 4.21 7.33 12.53; O128 3.18 4.66 12.58; H144 4.33 7.27 13.48; H151 3.93 5.28 12.59; Si155 3.30 5.06 15.83; C156 3.20 5.14 17.68; H157 2.85 6.12 18.02; H158 2.52 4.38 18.08; H159 4.19 4.97 18.12; C160 5.63 6.35 15.60; O161 4.25 6.25 15.24; H162 6.09 5.36 15.73; H163 5.73 6.92 16.54; H164 6.15 6.88 14.80; C165 0.83 6.15 15.73; O166 1.80 5.25 15.19; H167 1.25 7.16 15.83; H168 0.48 5.81 16.71; H169 -0.01 6.19 15.03; C170 3.42 2.38 15.77; O171 3.95 3.63 15.36; H172 3.96 1.59 15.23; H173 2.35 2.31 15.52; H174 3.55 2.22 16.84", "saddle 1": "Al100 1.70 5.23 11.26; Al103 5.40 8.29 11.41; Al109 3.61 3.10 11.75; Al110 2.69 7.77 11.73; O124 4.23 7.35 12.52; O128 3.46 4.55 13.07; H144 4.34 7.12 13.46; H151 4.30 5.04 12.83; Si155 3.48 4.67 14.96; C156 3.15 4.07 16.74; H157 2.51 4.77 17.29; H158 2.63 3.11 16.74; H159 4.06 3.94 17.34; C160 5.27 6.51 15.80; O161 4.10 6.23 15.05; H162 6.16 6.08 15.33; H163 5.19 6.13 16.83; H164 5.40 7.59 15.84; C165 0.87 5.54 15.64; O166 1.80 5.04 14.69; H167 1.30 6.35 16.24; H168 0.52 4.75 16.31; H169 0.01 5.93 15.08; C170 5.68 3.00 15.78; O171 4.91 3.70 14.80; H172 6.53 2.55 15.25; H173 5.10 2.21 16.26; H174 6.06 3.68 16.55", "saddle 2": "Al100 1.74 5.18 11.40; Al103 5.42 8.32 11.35; Al109 3.58 3.13 11.75; Al110 2.67 7.77 11.69; O124 4.23 7.24 12.60; O128 3.19 4.56 12.87; H144 4.00 6.94 13.79; H151 4.54 6.33 12.37; Si155 3.28 4.65 14.51; C156 2.70 3.14 15.50; H157 2.64 3.33 16.58; H158 1.69 2.87 15.18; H159 3.35 2.27 15.40; C160 5.01 6.78 15.60; O161 3.86 6.41 14.82; H162 5.94 6.60 15.05; H163 5.01 6.23 16.54; H164 4.92 7.85 15.82; C165 1.24 5.91 15.98; O166 1.69 5.40 14.75; H167 1.91 6.70 16.35; H168 1.17 5.12 16.74; H169 0.24 6.33 15.84; C170 5.57 3.61 15.87; O171 4.99 4.22 14.74; H172 6.57 4.05 16.04; H173 5.70 2.53 15.72; H174 4.98 3.76 16.79", "the path's end": "Al100 1.75 5.20 11.40; Al103 5.40 8.31 11.39; Al109 3.58 3.11 11.72; Al110 2.70 7.78 11.72; O124 4.24 7.34 12.61; O128 3.17 4.55 12.82; H144 4.59 7.90 14.21; H151 4.49 6.40 12.57; Si155 3.22 4.50 14.43; C156 2.56 3.01 15.33; H157 2.45 3.24 16.39; H158 1.58 2.73 14.94; H159 3.22 2.13 15.26; C160 5.92 7.87 15.68; O161 4.82 8.46 15.00; H162 6.63 7.43 14.98; H163 5.58 7.10 16.39; H164 6.42 8.66 16.26; C165 2.40 6.43 16.20; O166 2.29 5.77 14.94; H167 3.30 7.05 16.22; H168 2.42 5.70 17.02; H169 1.53 7.07 16.32; C170 5.32 4.26 16.17; O171 4.78 4.71 14.93; H172 6.38 4.51 16.18; H173 5.21 3.17 16.27; H174 4.83 4.74 17.02"}, "notes_on_the_results": {"doubts": ["At saddle 1 none of the step's own bonds is clearly forming or breaking: each is either well beyond a bond's length or little changed by the unstable mode, in which H158 moves most. So it's either a very loose saddle or that of another motion on the way, such as a group's turning. Values that rest on it are this path's, and a better path may lie lower."]}, "run_times": ["search for the step's paths with the learned potential PET-MAD and D3(BJ), 2 runs (174 atoms): 10,700 to 16,008 s each on 16 vCPUs (AMD EPYC, Intel Xeon).", "first guesses at the step's saddles with the learned potential PET-MAD and D3(BJ), 2 runs (174 atoms): 530 to 955 s each on 16 vCPUs (AMD EPYC, Intel Xeon).", "searches for saddles and their ends with a learned potential, and not DFT, 6 runs (174 atoms): 51 to 612 s each on one shared H100.", "turning groups about their bonds, with no energies, 2 runs: 3 s each on 4 vCPUs (AMD EPYC, Intel Xeon).", "relaxations with a learned potential, and not DFT, 3 runs (168 to 174 atoms): 38 to 59 s each on one shared H100.", "checks of the proposed structures with the learned potential PET-MAD and D3(BJ), 3 runs (174 atoms): 63 to 2,804 s each on 8 vCPUs (AMD EPYC, Intel Xeon).", "r²SCAN+rVV10 relaxation in VASP, with the learned potential PET-MAD choosing the steps, 15 runs (154 to 174 atoms): 443 to 4,903 s each on 32 vCPUs (AMD EPYC, Intel Xeon).", "r²SCAN+rVV10 single point in VASP, after a rough start in RPBE, 29 runs (154 to 174 atoms): 276 to 891 s each on 32 vCPUs (AMD EPYC, Intel Xeon).", "r²SCAN+rVV10 relaxation of a molecule in VASP, with the learned potential PET-MAD choosing the steps, 4 runs (6 to 20 atoms): 65 to 1,970 s each on 8 vCPUs (AMD EPYC, Intel Xeon).", "r²SCAN+rVV10 single point of a molecule in VASP, after a rough start in RPBE, 4 runs (6 to 20 atoms): 89 to 217 s each on 8 vCPUs (AMD EPYC, Intel Xeon).", "r²SCAN+rVV10 search for saddles and their ends in VASP, with the learned potential PET-MAD choosing the steps, 2 runs (174 atoms): 12,434 to 23,383 s each on 32 vCPUs (AMD EPYC, Intel Xeon).", "search for the lowest product with the learned potential PET-MAD and D3(BJ) (174 atoms): 682 s on 16 vCPUs (AMD EPYC).", "relaxations with the learned potential PET-MAD and D3(BJ) (168 atoms): 198 s on 16 vCPUs (Intel Xeon).", "rev-vdW-DF2 single point in VASP, after a rough start in RPBE, 13 runs (154 to 174 atoms): 241 to 463 s each on 16 vCPUs (AMD EPYC, Intel Xeon).", "RPBE single point in VASP, after a rough start in RPBE, 13 runs (154 to 174 atoms): 235 to 410 s each on 16 vCPUs (AMD EPYC, Intel Xeon).", "HSE06-D3(BJ) single point in VASP, after a rough start in RPBE, 13 runs (154 to 174 atoms): 426 to 1,502 s each on 32 vCPUs (AMD EPYC, Intel Xeon).", "rev-vdW-DF2 single point of a molecule in VASP, after a rough start in RPBE, 2 runs (6 to 20 atoms): 28 to 581 s each on 8 vCPUs (Intel Xeon).", "RPBE single point of a molecule in VASP, after a rough start in RPBE, 2 runs (6 to 20 atoms): 24 to 47 s each on 8 vCPUs (AMD EPYC, Intel Xeon).", "HSE06-D3(BJ) single point of a molecule in VASP, after a rough start in RPBE, 2 runs (6 to 20 atoms): 32 to 71 s each on 8 vCPUs (AMD EPYC, Intel Xeon).", "r²SCAN+rVV10 force constants by finite differences in VASP, 12 runs (154 to 174 atoms): 5,951 to 27,119 s each on 32 vCPUs (AMD EPYC, Intel Xeon).", "r²SCAN+rVV10 force constants by finite differences in VASP, 2 runs (6 to 20 atoms): 934 to 3,992 s each on 8 vCPUs (AMD EPYC, Intel Xeon)."]}